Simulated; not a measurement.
{"formula": "MgZrAl2", "space_group": "P4/mmm", "property": "relaxed structure and formation energy", "method": {"name": "r²SCAN", "program": "dft", "known_error": "On alloys and other crystals with few anions or none in our tests, it missed measured formation enthalpies by 0.05 eV per atom and volumes by 1.5% on average. Its competing phases and elements may have used any of our builds. Put on one zero, their energies agreed within 0.13 meV per atom in nine of ten, but about one magnetic run in fifty ended in another state."}, "notes": ["A learned potential took the relaxation's first steps, and DFT finished it. No distortion of lower symmetry was looked for, except any that an order of spins or orbitals brings, so the crystal may be unstable against one.", "The hull is built from a list of measured and predicted phases of these elements, in the same method. Most of those were relaxed by a learned potential and then loosely by DFT, which in a few left the potential's cell as it was.", "In our tests the cohesive energies of 22 transition metals missed by 0.4 eV per atom on average, and a compound carries its elements' errors in proportion.", "The states at the Fermi level are averaged over about 0.1 eV.", "The formation energy is relative to hcp Mg, ω-Zr (lower in r²SCAN than its usual form) and fcc Al.", "Our list of phases has no other structure of this formula, so none was compared."], "structure": {"cell": {"a": 4.223, "c": 4.105}, "sites": [["Mg", "1a", 0, 0, 0], ["Zr", "1c", 0.5, 0.5, 0], ["Al", "2e", 0, 0.5, 0.5]], "relaxed_in": "r²SCAN", "before_relaxation": {"source": "a calculated one, made by putting other elements into a structure from the Materials Project or the Crystallography Open Database and relaxing it with the learned potential PET-OMat", "space_group": "P4/mmm", "cell": {"a": 4.224, "c": 4.115}, "sites": [["Mg", "1a", 0, 0, 0], ["Zr", "1c", 0.5, 0.5, 0], ["Al", "2e", 0, 0.5, 0.5]]}}, "values": {"formation_energy_eV_per_atom": -0.402, "energy_above_hull_meV_per_atom": 53, "cohesive_energy_eV_per_atom": 4.05, "band_gap_eV": 0.0, "states_at_fermi_level_per_eV_per_atom": 0.27, "unenhanced_sommerfeld_coefficient_mJ_per_K2_per_mol_of_atoms": 0.63, "density_g_per_cm3": 3.84, "volume_Å3_per_atom": 18.3, "magnetic_order": "none", "dimensions_of_bonding": 3, "is_polar": false, "nearest_neighbours_Å": {"Mg–Al": 2.94, "Zr–Al": 2.94}, "neighbours": {"Mg": "8 Al at 2.94 Å and 4 Zr at 2.99 Å [cuboctahedron]", "Zr": "8 Al at 2.94 Å and 4 Mg at 2.99 Å [cuboctahedron]", "Al": "4 Mg at 2.94 Å, 4 Zr at 2.94 Å and 4 Al at 2.99 Å [cuboctahedron]"}, "lowest_mixture_of_other_formulas": [{"formula": "ZrAl2", "space_group": "P6_3/mmc", "share_of_atoms": 0.75, "formation_energy_eV_per_atom": -0.607, "structure_is_from": "the Materials Project"}, {"formula": "Mg", "share_of_atoms": 0.25}], "energy_above_that_mixture_meV_per_atom": 53}, "notes_on_the_results": {"notes": ["The relaxed crystal is itself among the listed phases, one built by analogy with a form of ZrZnAl₂.", "No lower state came from starting with parallel or opposed spins."]}, "run_times": {"relaxation_and_ground_state": ["The learned potential PET-MAD, first guess at the structure, which DFT may not use (4 atoms): 10 s on 4 vCPUs (AMD EPYC).", "r²SCAN single point, 9 runs: from 2 s (4 atoms, 432 k-points, light settings) to 14 s (8 atoms, 216 k-points, spin-polarised, light settings) on 4 vCPUs (Intel Xeon), summing to 65 s.", "r²SCAN relaxation, 2 runs (4 atoms, 4 steps): 4 s (490 k-points) and 26 s (2,816 k-points) on 4 vCPUs.", "r²SCAN single point with band energies (4 atoms, 588 k-points, bands at 270 k-points): 4 s on 4 vCPUs (Intel Xeon 6975P-C).", "Together these used 7.3 vCPU-minutes."]}}